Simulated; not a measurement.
{"formula": "CoTiO3", "space_group": "R-3", "property": "phonon spectrum", "method": {"name": "harmonic phonons by finite displacements in r²SCAN+U", "program": "The DFT code for the forces and phonopy 4.13 for the interpolation, with our own scripts for the force constants and sums", "known_error": "In our tests of r²SCAN on magnetic insulators, mostly with a U, the highest optical frequency at Γ, without any longitudinal shift, was typically 1% from the measured one and at worst 35% (17 crystals), and the entropy, which lacks the spins' part, up to 22% too low (4)."}, "notes": ["The force constants are from frozen waves at 8 distinct wavevectors, on a superlattice that is at least 14 Å across.", "The LO–TO splitting is from Born charges and ε∞ found by perturbation theory with PBEsol+U, on the crystal as relaxed in PBEsol+U, with a U of 3.32 eV on Co, so the longitudinal modes and the highest frequency are less sure than the rest.", "The optical frequencies at Γ are without the shift of the longitudinal modes.", "The sums over the modes are given whether or not the crystal survives to each temperature, and leave out anharmonicity, thermal expansion and the spins' part.", "An instability between the calculated wavevectors could be missed, as could a weak one to a uniform strain.", "The Debye temperature is that of a Debye spectrum with the same mean frequency, and can lie far from the usual one, which rests on the sound waves.", "The dispersion's lines are in the reciprocal axes of the conventional cell, and run from Γ up to the wave that doubles the primitive cell. A point with * is interpolated, which is least sure for the lowest branches, and can make a real mode imaginary. At ζ = 0 the longitudinal modes have their shift for that direction.", "Wavevectors q are in the reciprocal axes of the conventional cell.", "The remaining notes are on the crystal's structure and ground state.", "In our tests on oxides, the gap in r²SCAN with a U missed measured ones by 0.5 eV on average, and was about as often too wide as too narrow.", "r²SCAN+U can choose the wrong magnetic order, or give one to a crystal that really has none."], "structure": {"cell": {"a": 5.08, "c": 13.896}, "sites": [["Co", "6c", 0, 0, 0.1432], ["Ti", "6c", 0, 0, 0.3546], ["O", "18f", 0.0183, 0.3719, 0.9208]], "relaxed_in": "r²SCAN+U (U = 2.3 eV on Co and 1.4 eV on Ti)", "starting_structure": "a measured one from the Crystallography Open Database"}, "values": {"has_imaginary_modes": false, "highest_frequency_cm-1": 753, "optical_frequencies_at_gamma_cm-1": [166, 213, 213, 232, 232, 233, 244, 272, 272, 302, 302, 335, 335, 385, 385, 421, 421, 466, 466, 478, 496, 513, 513, 606, 606, 679, 694], "highest_longitudinal_frequency_at_gamma_cm-1": 730, "frequencies_at_zone_boundary_cm-1": {"q = (0, 0, 3/2)": [117, 117, 142, 142, 159, 198, 233, 233, 236, 242, 297, 297, 315, 315, 361, 361, 370, 374, 374, 385, 474, 474, 497, 560, 560, 568, 568, 607, 681, 753], "q = (0, 1/2, 1)": [121, 144, 150, 164, 168, 187, 201, 218, 239, 259, 281, 292, 318, 328, 331, 348, 372, 374, 407, 412, 448, 464, 491, 511, 576, 592, 607, 659, 701, 716], "q = (1/2, 0, 1/2)": [122, 130, 132, 156, 168, 179, 226, 244, 244, 267, 277, 291, 303, 318, 320, 351, 362, 396, 416, 429, 436, 452, 463, 508, 550, 567, 639, 666, 698, 746]}, "dispersion_cm-1": {"(ζ, 0, 0)": {"ζ = 0": [0, 0, 0, 166, 213, 213, 232, 233, 235, 244, 272, 272, 302, 335, 335, 354, 385, 385, 421, 463, 466, 466, 478, 496, 513, 606, 606, 679, 694, 726], "ζ = 3/4": [100, 118, 153, 159, 179, 197, 205, 218, 244, 258, 285, 288, 307, 334, 340, 344, 373, 375, 403, 431, 450, 466, 496, 530, 551, 564, 615, 630, 694, 742], "ζ = 3/2": [121, 144, 150, 164, 168, 187, 201, 218, 239, 259, 281, 292, 318, 328, 331, 348, 372, 374, 407, 412, 448, 464, 491, 511, 576, 592, 607, 659, 701, 716]}, "(ζ, ζ, 0)": {"ζ = 0": [0, 0, 0, 166, 213, 213, 232, 233, 235, 244, 272, 272, 302, 335, 335, 354, 385, 385, 421, 463, 466, 466, 478, 496, 513, 606, 606, 679, 694, 726], "ζ = 1/3*": [114, 141, 144, 154, 171, 184, 200, 222, 240, 272, 293, 304, 318, 321, 332, 354, 361, 370, 402, 413, 449, 468, 473, 482, 558, 584, 637, 671, 708, 719], "ζ = 1/2": [121, 144, 150, 164, 168, 187, 201, 218, 239, 259, 281, 292, 318, 328, 331, 348, 372, 374, 407, 412, 448, 464, 491, 511, 576, 592, 607, 659, 701, 716]}, "(0, 0, ζ)": {"ζ = 0": [0, 0, 0, 166, 213, 213, 232, 232, 244, 272, 272, 302, 302, 308, 335, 335, 385, 392, 421, 421, 466, 466, 478, 513, 513, 592, 606, 606, 694, 730], "ζ = 3/4*": [65, 65, 127, 165, 183, 183, 227, 235, 235, 285, 285, 292, 310, 310, 344, 344, 377, 387, 403, 403, 469, 469, 488, 528, 528, 594, 594, 602, 683, 747], "ζ = 3/2": [117, 117, 142, 142, 159, 198, 233, 233, 236, 242, 297, 297, 315, 315, 361, 361, 370, 374, 374, 385, 474, 474, 497, 560, 560, 568, 568, 607, 681, 753]}}, "density_of_states": {"bin_width_cm-1": 40, "percent_of_modes": [0, 1, 3, 8, 8, 9, 7, 8, 10, 8, 6, 8, 5, 3, 5, 4, 3, 4, 3]}, "mean_frequency_cm-1": 368, "mean_frequency_by_element_cm-1": {"Co": 202, "Ti": 321, "O": 439}, "debye_temperature_of_the_mean_frequency_K": 706, "widest_gap_cm-1": 0, "zero_point_energy_meV_per_atom": 68.5, "vibrational_free_energy_meV_per_atom": {"50 K": 68, "100 K": 68, "200 K": 60, "298 K": 46, "600 K": -33, "1000 K": -194}, "vibrational_entropy_J_per_K_mol_atoms": {"50 K": 0.6, "100 K": 3.2, "200 K": 10.5, "298 K": 17.2, "600 K": 32.2, "1000 K": 44.3}, "isochoric_heat_capacity_J_per_K_mol_atoms": {"50 K": 1.7, "100 K": 6.6, "200 K": 14.7, "298 K": 18.9, "600 K": 23.1, "1000 K": 24.2}, "isochoric_specific_heat_at_298_K_J_per_g_K": 0.612, "mean_on_site_force_constant_N_per_m": {"Co": 164, "Ti": 367, "O": 205}, "rms_displacement_along_one_axis_at_298_K_Å": {"Co": 0.07, "Ti": 0.064, "O": 0.073}, "rms_displacement_along_one_axis_at_0_K_Å": {"Co": 0.04, "Ti": 0.039, "O": 0.053}, "rms_displacement_by_axis_at_298_K_Å": {"Co": {"c": 0.074, "perpendicular to c": 0.067}, "Ti": {"c": 0.064, "perpendicular to c": 0.064}, "O": {"c": 0.077, "perpendicular to c": 0.071}}}, "measured": ["The measured standard entropy is 18.88 J/(K·mol of atoms), at 298.15 K, by low-temperature heat-pulse calorimetry (Klemme et al., Chemistry Central Journal, 2011).", "The measured highest Raman-active phonon that isn't an LO mode is 693 cm⁻¹, at room temperature, by Raman scattering, on a single crystal (Dubrovin et al., arXiv:2008.05237, 2020).", "A measured entropy includes any share of the spins and of the conduction electrons, and what expansion adds, which a value at a fixed volume leaves out.", "A measured frequency includes anharmonicity, which a harmonic one leaves out, and a mode that the measurement doesn't see can lie higher.", "Measured: heat capacity 107.77 J/(mol K), or 21.554 J/(K·mol of atoms) (298 K).", "Measured: heat capacity 108.1 J/(mol K) (300 K).", "Measured: heat capacity 107.77 J/(mol K) (298 K).", "Measured: highest zone-centre phonon 693 cm⁻¹ (ilmenite, single crystal, 300 K, polarized Raman scattering).", "Measured: highest zone-centre phonon 695 cm⁻¹ (powder, Raman spectroscopy).", "Measured: standard entropy 96.9 J/(mol K) (trigonal, 298 K).", "Measured: standard entropy 96.9 J/(mol K), or 19.4 J/(K·mol of atoms) (trigonal, 298 K).", "Measured: standard entropy 23.15 cal/(mol K), or 19.37 J/(K·mol of atoms) (298 K)."], "ground_state": {"method": "r²SCAN+U", "program": "dft", "energy_above_hull_meV_per_atom": 0, "magnetic_order": "antiferromagnetic"}, "notes_on_the_results": {"notes": ["The zone's boundary is listed only where a wave doubles the cell. The softest mode there has 52% of its kinetic energy on Ti, 33% on O and 16% on Co, and moves the atoms mostly perpendicular to c. Ti moves furthest.", "The spectrum has no gap wider than 6 cm⁻¹.", "The forces are those of its calculated antiferromagnetic order at 0 K."]}, "run_times": {"this_property": ["r²SCAN+U single point, 108 runs (spin-polarised): from 11 s (20 atoms, 128 k-points) to 4.0 min (80 atoms, 32 k-points) on 16 vCPUs, summing to 2.9 h.", "PBEsol+U single point, 4 runs (20 atoms, spin-polarised): from 8 s (32 k-points, light settings) to 11 s (49 k-points) on 4 vCPUs (AMD EPYC), summing to 38 s.", "PBEsol+U single point (20 atoms, 242 k-points, spin-polarised): 8 s on 16 vCPUs (AMD EPYC).", "PBEsol+U search for the lowest filling of the orbitals, 2 runs (20 atoms, 16 k-points, spin-polarised, light settings): 3 to 38 s each on 4 vCPUs (AMD EPYC).", "PBEsol+U relaxation (20 atoms, 49 k-points, spin-polarised, 6 steps): 11 s on 16 vCPUs (AMD EPYC).", "PBEsol+U single point with band energies, 2 runs (20 atoms, 242 k-points, spin-polarised): 16 s (bands at 29 k-points) and 17 s (bands at 48 k-points) on 16 vCPUs (AMD EPYC).", "PBEsol+U DFPT permittivity and Born charges with their ground state (20 atoms, 81 k-points, 200-point k-mesh for the field's response in a reduced basis, spin-polarised): 9.7 min on 16 vCPUs (Intel Xeon).", "phonopy, phonon spectrum and thermal properties from given force constants (10 atoms): 7 s on 4 vCPUs (AMD EPYC).", "phonopy, phonon density of states from given force constants (10 atoms): 5 s on 4 vCPUs (AMD EPYC).", "phonopy, phonon dispersion from given force constants (10 atoms): 2 s on 4 vCPUs (AMD EPYC).", "Together these used 49 vCPU-hours."]}}